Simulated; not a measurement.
{"formula": "Ba3UO6", "space_group": "P2_1/c", "property": "electric field gradients and quadrupole couplings", "method": {"name": "r²SCAN", "program": "dft", "known_error": "In our tests on 74 crystals, 83 quadrupole couplings of various elements lay typically 10% from the measured ones, and within 25% four times in five, though small ones can be far off."}, "notes": ["The gradients are for atoms at rest. Vzz is the tensor's principal value of largest size. A coupling is the size of eQVzz/h, for the isotope's tabulated quadrupole moment Q (Stone, IAEA, INDC(NDS)-0833, 2021). A site's number counts its element's sites in the structure's order. The gradients are calculated with harder PAW data than usual, which can change the gradients at elements other than U by about a tenth.", "Spin–orbit coupling is left out, which can move the gradients at and beside U. In our tests it moved some heavy elements' by next to nothing, and Bi's in Bi₂Se₃ by over half.", "The remaining notes are on the crystal's structure and ground state.", "Where empty 5f levels set the gap, that in r²SCAN can be far narrower than a hybrid functional's, and we haven't tested it against measurement.", "With spin–orbit coupling a gap in r²SCAN is usually too narrow, so it needn't be nearer the real one than the gap without."], "caution": "Some of these results are doubtful; see the notes after them.", "values": {"sites": {"Ba1": {"Vzz_1e21_V_per_m2": 5.97, "asymmetry": 0.91, "isotope": "137Ba", "quadrupole_coupling_size_MHz": 34.1, "highest_NQR_line_MHz": 19.3}, "Ba2": {"Vzz_1e21_V_per_m2": -9.58, "asymmetry": 0.63, "isotope": "137Ba", "quadrupole_coupling_size_MHz": 54.6, "highest_NQR_line_MHz": 29.1}, "U": {"Vzz_1e21_V_per_m2": 13.0, "asymmetry": 0.74, "Vzz_axis": "at 44° to its shortest bond (to O)"}, "O1": {"Vzz_1e21_V_per_m2": -0.98, "asymmetry": 0.69, "isotope": "17O", "quadrupole_coupling_size_MHz": 0.608, "highest_NQR_line_MHz": 0.169}, "O2": {"Vzz_1e21_V_per_m2": -1.18, "asymmetry": 0.32, "isotope": "17O", "quadrupole_coupling_size_MHz": 0.729, "highest_NQR_line_MHz": 0.215}, "O3": {"Vzz_1e21_V_per_m2": 0.75, "asymmetry": 0.91, "isotope": "17O", "quadrupole_coupling_size_MHz": 0.466, "highest_NQR_line_MHz": 0.125}}}, "structure": {"cell": {"a": 6.321, "b": 6.501, "c": 11.03, "beta": 125.13}, "sites": [["Ba", "2a", 0, 0, 0], ["Ba", "4e", 0.2338, 0.0418, 0.746], ["U", "2d", 0.5, 0, 0.5], ["O", "4e", 0.1875, 0.1756, 0.4542], ["O", "4e", 0.2571, 0.7394, 0.4295], ["O", "4e", 0.3903, 0.0538, 0.2833]], "relaxed_in": "r²SCAN", "starting_structure": "a guess, made by putting other elements into another crystal's structure, and relaxing or resizing it with learned potentials"}, "ground_state": {"method": "r²SCAN", "program": "dft", "energy_above_hull_meV_per_atom": 0, "magnetic_order": "none"}, "notes_on_the_results": {"notes": ["Where the asymmetry is near 1, Vzz's sign and axis say little."]}, "run_times": {"this_property": ["r²SCAN single point with electric field gradients (20 atoms, 96 k-points, 800 eV cutoff): 26 s on 16 vCPUs (Intel Xeon)."]}}